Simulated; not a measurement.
{"formula": "CaIrInSn", "space_group": "Cmc2_1", "property": "plasma frequency and Fermi velocity", "method": {"name": "r²SCAN", "program": "The DFT code and BoltzTraP2 26.3.1", "known_error": "In our tests on 28 metals, its plasma frequencies missed the measured ones by 13% in the median and were mostly too high, most of all in the magnets Fe and FeSn, at 1.7 and 2.6 times the measured."}, "notes": ["BoltzTraP2 interpolated the bands from 505 irreducible k-points. The sums over the Fermi surface are at 300 K, without spin–orbit coupling. The plasma frequency is Drude's, unscreened. All electrons are taken to have one mean free path λ, which isn't calculated. Correlations that make electrons heavier are left out."], "structure": {"cell": {"a": 4.358, "b": 10.683, "c": 7.665}, "sites": [["Ca", "4a", 0, 0.0669, 0], ["Ir", "4a", 0, 0.2135, 0.495], ["In", "4a", 0, 0.3584, 0.1974], ["Sn", "4a", 0, 0.3484, 0.7967]], "relaxed_in": "r²SCAN", "starting_structure": "a calculated one from the Open Quantum Materials Database"}, "values": {"plasma_frequency_eV": 4.46, "rms_fermi_velocity_1e5_m_per_s": 6.53, "resistivity_times_mean_free_path_1e-16_ohm_m2": 16.6, "lowest_plasma_frequency_eV": 3.27, "highest_plasma_frequency_eV": 5.04, "resistivity_times_mean_free_path_along_best_axis_1e-16_ohm_m2": 13.2, "resistivity_times_mean_free_path_along_worst_axis_1e-16_ohm_m2": 28.1}, "ground_state": {"method": "r²SCAN", "program": "dft", "energy_above_hull_meV_per_atom": 0, "magnetic_order": "none"}, "notes_on_the_results": {"notes": ["The plasma frequency is 5.04 eV along a, 4.85 along c and 3.27 along b, with a root mean square of 4.46. On their own k-mesh, these sums have 0.40 states per eV and atom at the Fermi level.", "The resistivity times λ is 13.2 × 10⁻¹⁶ Ω m² along a, 14.4 along c and 28.1 along b, with a harmonic mean of 16.6."]}, "run_times": {"this_property": ["r²SCAN single point with band energies (8 atoms, 240 k-points, bands at 90 k-points): 35 s on 4 vCPUs (AMD EPYC).", "r²SCAN single point with band energies, 4 runs (8 atoms, 240 k-points): from 20 s (bands at 228 k-points) to 29 s (bands at 505 k-points) on 16 vCPUs (AMD EPYC), summing to 95 s.", "BoltzTraP2, band interpolation and Boltzmann transport, 3 runs (8 atoms, 5 bands): from 4 s (90 irreducible k-points) to 5 s (505 irreducible k-points) on 4 vCPUs (AMD EPYC), summing to 13 s.", "Together these used 29 vCPU-minutes."]}}